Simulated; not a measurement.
{"material": "amorphous Hf₆₆Al₁₉Ti₁₅ oxide", "family": "amorphous high-κ oxides", "design": {"base": "Hf", "second": "Al", "second_percent": 19, "third": "Ti", "third_percent": 15, "fourth": null, "fourth_percent": 0, "nitrogen": 0}, "nominal_atomic_percent": {"Al": 6.54, "Hf": 22.72, "O": 65.58, "Ti": 5.16}, "method": "One cell of this glass, which learned potentials quenched from the melt and DFT then relaxed. One cell's values scatter about the glass's. Springs kept the hot anions from pairing. So fast a quench leaves more disorder than a real glass has, and the composition may really crystallise or unmix. VASP then calculated the cells in r²SCAN+rVV10 at one k-point, without spin. A cell counts as relaxed if no force is over 0.15 eV/Å. A learned potential proposes how the ions follow a strain or a field, and directions in which it slides are pinned. That can leave one cell's modulus a fifth too high. The moduli are Voigt's averages, an upper bound. Neighbours are counted within 1.32 times the cation's usual distance to its three nearest anions, and their means are over the cations. The mean bond length averages each kind of bond's median. The formation energy is from the elements' crystals and molecules, whose runs had their own cutoff and k-meshes, with no correction. The electrons' responses are plain r²SCAN's. The spectrum is of independent electrons on a finer mesh, with the empty bands raised by HSE06's shift. Tauc's line is fitted where α is 30,000 to 200,000 per cm, and no gap is given where it ends well below the cells' lowest transitions. The index is at 633 nm, from ε∞ in a finite field, with that spectrum's dispersion.", "check_against_measurements": {"summary": "Against measurements on dense films and bulk glasses of oxides and oxynitrides, this method's mean error, and its root-mean-square error in a change, were: density 1% low and 5% (45 cases); Young's modulus 18% low and 21% (29 cases); index 1% high and 3% (34 cases); dielectric constant κ 3% low and 37% (76 cases); Tauc gap 13% low and 23% (31 cases, and 1 with no value). Over amorphous materials of all sorts, they were 1% high and 2% for 50 bond lengths, and 1% high and 13% for 53 coordination numbers. No formation energy or thermal conductivity was compared.", "properties": {"density": {"bar": "met", "least_change_taken_as_resolved": "12%"}, "Young's modulus": {"bar": "missed, with an error in a change of 21% (23% among films), against a bar of 11% and 64% for predicting no change", "least_change_taken_as_resolved": "26%"}, "refractive index": {"bar": "missed, with an error in a change of 4.1% among films, against a bar of 3.5% and 19% for predicting no change", "least_change_taken_as_resolved": "7%"}, "dielectric constant κ": {"bar": "missed, with an error in a change of 37% (45% among films), against a bar of 15% and 90% for predicting no change", "least_change_taken_as_resolved": "57%"}, "Tauc gap": {"bar": "missed, with an error in a change of 23%, against a bar of 9% and 39% for predicting no change", "least_change_taken_as_resolved": "26%"}, "mean bond length": {"bar": "missed, with an error in a change of 2.7% among films, against a bar of 2% and 22% for predicting no change", "least_change_taken_as_resolved": "4%"}, "mean coordination number": {"bar": "missed, with an error in a change of 13% (15% among films), against a bar of 10% and 69% for predicting no change", "least_change_taken_as_resolved": "17%"}}}, "atoms_in_the_cell": {"Al": 6, "Hf": 23, "O": 65, "Ti": 5}, "density_g_per_cm3": 7.796, "youngs_modulus_gpa": 147.776, "mean_coordination": 5.971, "mean_bond_length_angstrom": 2.046, "formation_energy_ev_per_atom": -3.579, "bulk_modulus_gpa": 124.859, "shear_modulus_gpa": 56.717, "failures": [], "structure_from_the_learned_potential": {"cubic_cell_side_angstrom": 10.6, "positions_angstrom": {"Al": [[5.996, 4.415, 4.421], [7.917, 8.295, 9.857], [9.8, 7.597, 7.449], [3.17, 2.916, 10.573], [10.029, 8.879, 1.979], [2.074, 0.081, 1.052]], "Hf": [[0.607, 0.046, 4.093], [3.081, 5.238, 2.417], [8.352, 0.041, 7.013], [3.184, 3.472, 6.98], [5.839, 1.717, 1.322], [2.264, 7.005, 5.454], [6.655, 5.58, 1.283], [7.201, 10.085, 3.33], [6.337, 3.432, 8.588], [9.043, 4.568, 7.157], [5.842, 1.469, 5.89], [2.212, 8.434, 8.97], [5.486, 0.405, 9.145], [10.097, 10.426, 9.734], [5.801, 7.179, 4.003], [0.979, 4.939, 9.195], [0.665, 3.056, 1.924], [4.716, 8.918, 6.815], [8.766, 2.4, 3.94], [9.283, 7.623, 4.628], [8.588, 3.089, 0.281], [3.693, 9.838, 3.806], [4.271, 5.942, 9.428]], "O": [[3.451, 9.753, 1.66], [6.447, 8.093, 5.885], [5.893, 4.903, 10.099], [4.453, 1.789, 10.169], [1.862, 9.182, 4.526], [0.214, 8.634, 8.497], [4.434, 10.545, 5.583], [8.1, 7.334, 8.339], [2.224, 3.436, 3.245], [10.085, 7.25, 2.656], [4.003, 9.758, 8.661], [8.179, 9.902, 9.001], [7.573, 8.025, 3.534], [6.25, 10.295, 7.361], [5.282, 7.19, 8.039], [10.286, 5.936, 7.973], [7.357, 0.254, 5.084], [10.56, 4.04, 0.151], [0.754, 10.017, 2.03], [6.906, 2.948, 4.656], [0.071, 3.499, 7.898], [2.521, 0.91, 3.612], [3.17, 4.762, 0.345], [6.944, 1.898, 10.019], [4.135, 2.678, 1.72], [8.509, 5.632, 0.7], [1.522, 10.059, 10.1], [6.906, 5.507, 3.313], [6.572, 7.676, 0.284], [2.734, 8.306, 7.048], [9.729, 1.441, 0.235], [0.986, 5.055, 2.184], [9.12, 8.876, 6.266], [7.747, 1.137, 2.386], [10.071, 0.797, 7.962], [5.811, 10.223, 0.464], [0.317, 7.204, 5.753], [4.332, 2.781, 5.349], [9.405, 9.611, 3.518], [4.552, 4.356, 3.441], [1.797, 1.996, 6.327], [9.217, 8.892, 0.433], [2.406, 6.334, 8.726], [5.625, 5.764, 5.495], [0.01, 1.745, 3.246], [5.45, 9.021, 2.934], [2.395, 3.382, 8.952], [1.915, 1.867, 0.791], [5.236, 0.968, 3.288], [4.587, 4.509, 8.032], [2.511, 6.677, 3.53], [6.822, 3.493, 1.416], [9.618, 3.423, 5.552], [5.006, 2.006, 7.711], [3.745, 7.782, 10.406], [7.499, 1.957, 7.142], [9.253, 3.55, 2.365], [8.508, 6.263, 5.916], [4.126, 8.039, 4.955], [9.823, 0.874, 5.451], [0.592, 6.623, 10.547], [2.512, 5.117, 6.164], [7.025, 4.732, 7.216], [4.901, 6.684, 2.013], [8.355, 3.856, 9.056]], "Ti": [[4.93, 8.557, 1.004], [10.278, 5.917, 1.249], [6.726, 6.62, 6.968], [3.718, 2.441, 3.535], [0.102, 2.114, 6.702]]}}, "structure_relaxed_by_dft": {"cubic_cell_side_angstrom": 10.571, "positions_angstrom": {"Al": [[5.889, 4.346, 4.434], [7.905, 8.254, 9.84], [9.741, 7.554, 7.431], [3.208, 2.914, 10.513], [10.0, 8.88, 2.005], [2.05, 0.075, 1.07]], "Hf": [[0.605, 0.075, 4.116], [3.063, 5.245, 2.377], [8.321, 0.035, 7.004], [3.205, 3.415, 6.96], [5.911, 1.704, 1.308], [2.244, 6.963, 5.486], [6.656, 5.567, 1.316], [7.177, 10.043, 3.333], [6.272, 3.391, 8.633], [8.973, 4.536, 7.154], [5.836, 1.47, 5.812], [2.153, 8.371, 8.977], [5.434, 0.435, 9.08], [10.075, 10.389, 9.714], [5.768, 7.143, 4.007], [0.998, 4.905, 9.131], [0.671, 3.033, 1.851], [4.683, 8.898, 6.814], [8.769, 2.422, 3.91], [9.25, 7.597, 4.622], [8.599, 3.045, 0.257], [3.658, 9.784, 3.826], [4.289, 5.953, 9.404]], "O": [[3.408, 9.707, 1.688], [6.401, 8.059, 5.859], [5.904, 4.944, 10.087], [4.703, 2.125, 10.007], [1.828, 9.149, 4.54], [0.179, 8.603, 8.476], [4.408, 10.526, 5.578], [8.056, 7.293, 8.325], [2.249, 3.418, 3.143], [10.104, 7.252, 2.667], [3.95, 9.776, 8.662], [8.178, 9.849, 8.981], [7.547, 7.981, 3.506], [6.232, 10.24, 7.375], [5.255, 7.193, 8.032], [10.234, 5.901, 7.969], [7.332, 0.208, 5.093], [10.515, 4.084, 0.115], [0.737, 10.026, 2.066], [6.909, 2.935, 4.622], [0.041, 3.475, 7.889], [2.526, 0.907, 3.616], [3.168, 4.722, 0.329], [7.062, 1.814, 10.006], [4.121, 2.489, 1.663], [8.494, 5.76, 0.712], [1.499, 9.993, 10.109], [6.857, 5.469, 3.351], [6.514, 7.727, 0.279], [2.712, 8.277, 7.056], [9.827, 1.454, 0.28], [0.988, 5.045, 2.133], [9.074, 8.844, 6.255], [7.762, 1.126, 2.384], [10.04, 0.793, 7.95], [5.692, 10.273, 0.454], [0.293, 7.152, 5.762], [4.395, 2.892, 5.269], [9.368, 9.593, 3.544], [4.587, 4.294, 3.257], [1.8, 1.966, 6.297], [9.19, 8.874, 0.46], [2.418, 6.3, 8.684], [5.53, 5.727, 5.49], [0.057, 1.79, 3.261], [5.418, 8.987, 2.949], [2.375, 3.324, 8.907], [1.952, 1.841, 0.727], [5.288, 0.965, 3.329], [4.547, 4.48, 8.056], [2.523, 6.636, 3.566], [6.839, 3.499, 1.382], [9.587, 3.418, 5.545], [4.939, 1.98, 7.598], [3.699, 7.764, 10.401], [7.45, 1.948, 7.137], [9.242, 3.546, 2.316], [8.45, 6.241, 5.931], [4.09, 8.012, 4.972], [9.768, 0.882, 5.44], [0.674, 6.679, 10.503], [2.471, 5.064, 6.189], [6.944, 4.702, 7.221], [4.88, 6.677, 1.994], [8.295, 3.86, 9.044]], "Ti": [[4.886, 8.536, 1.019], [10.286, 5.969, 1.208], [6.679, 6.574, 6.945], [3.73, 2.406, 3.472], [0.103, 2.104, 6.69]]}}, "run_times": ["melt and quench on the learned potential PET-MAD-S 1.6 (with VASP's single points, to correct its pressure), 6 runs (96 to 101 atoms): 4,054 to 19,964 s each on 4 vCPUs (AMD EPYC, Intel Xeon).", "r²SCAN+rVV10 relaxation in VASP, 6 runs (96 to 101 atoms): 464 to 2,108 s each on 16 vCPUs (AMD EPYC, Intel Xeon).", "r²SCAN response to a field in VASP, 4 runs (96 to 101 atoms): 1,129 to 1,856 s each on 16 vCPUs (AMD EPYC).", "r²SCAN+rVV10 force constants in VASP, 4 runs (96 to 101 atoms): 753 to 1,226 s each on 16 vCPUs (AMD EPYC).", "r²SCAN+rVV10 elastic constants in VASP, 6 runs (96 to 101 atoms): 1,473 to 3,619 s each on 16 vCPUs (AMD EPYC).", "HSE06 levels in VASP, 4 runs (96 to 101 atoms): 159 to 281 s each on 16 vCPUs (AMD EPYC, Intel Xeon).", "r²SCAN optical spectrum in VASP, 4 runs (96 to 101 atoms): 527 to 1,198 s each on 16 vCPUs (AMD EPYC)."]}